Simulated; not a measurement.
{"series": "Loss of Cl from WCl4Z2 as a radical, in the gas", "what_changes": "the ligand Z, which stays", "about": "These values are gathered from the members' own records, and the series may have further members that aren't given here. A pair of members is compared in the methods that have both. The methods disagree on it if two put it in opposite orders, each by more than any stated margin, and it's otherwise too close to tell if one is within that margin. Signs are counted likewise. A percentage is null where the mean size is within the margin. Agreement between methods doesn't show that they're right.", "quantities": [{"quantity": "the reaction's enthalpy at 298 K, in kJ/mol", "methods_and_checks": ["Single points, in Gaussian bases, on PBE0-D3(BJ) structures, with shared vibrational and spin–orbit terms. CCSD(T) is in a triple-zeta basis, with MP2's correction to quadruple zeta. A member may never have been made. The check that follows covers only the members that are marked as within it. On 30 measured transition metals' bond enthalpies (nearly all to F, Cl or methyl, and none of them to Zr or Hf), ωB97M-V is off by a mean of 18 kJ/mol (4.8%), and passes the marks that were set beforehand."], "members": [{"member": "WF2Cl4 (Z = F)", "note": "It's within the check.", "ωB97M-V": 214.4, "PBE0-D3(BJ)": 239.2, "r²SCAN-D4": 270.0, "ωB97M(2)": 234.0, "CCSD(T)": 225.9}, {"member": "WCl4(NH2)2 (Z = NH2, amido)", "note": "It's within the check.", "ωB97M-V": 186.4, "PBE0-D3(BJ)": 208.6, "r²SCAN-D4": 232.2, "ωB97M(2)": 210.9, "CCSD(T)": 210.5}, {"member": "WCl4(NMe2)2 (Z = NMe2, dimethylamido)", "note": "It's within the check. ωB97M-V's reaction energy is 29 kJ/mol below CCSD(T)'s 261 (both electronic), so the main value is unsure. ", "ωB97M-V": 225.8, "PBE0-D3(BJ)": 246.7, "r²SCAN-D4": 275.1, "ωB97M(2)": 255.7, "CCSD(T)": 254.4}, {"member": "WCl4(OH)2 (Z = OH, hydroxo)", "note": "It's within the check.", "ωB97M-V": 204.0, "PBE0-D3(BJ)": 228.6, "r²SCAN-D4": 256.7, "ωB97M(2)": 224.7, "CCSD(T)": 218.2}, {"member": "WCl4(OiPr)2 (Z = OiPr, isopropoxo)", "note": "It's within the check. Without the double hybrid the functionals' values of the reaction energy still span 53 kJ/mol, and no CCSD(T) decides between them.", "ωB97M-V": 234.9, "PBE0-D3(BJ)": 258.6, "r²SCAN-D4": 287.4, "ωB97M(2)": 260.9}], "agreement": {"margin": 4.0, "all methods": {"on_each_member's_sign": {"agree": 5, "disagree": 0}, "on_each_pair's_order": {"agree": 10, "disagree": 0}}, "PBE0-D3(BJ) against ωB97M-V": {"on_each_member's_sign": {"agree": 5, "disagree": 0}, "on_each_pair's_order": {"agree": 10, "disagree": 0}, "mean_difference": 23.2, "mean_absolute_difference_as_percent_of_the_mean_size": 10.9, "mean_absolute_difference_in_changes_between_members_as_percent_of_their_mean_size": 8.6}, "r²SCAN-D4 against ωB97M-V": {"on_each_member's_sign": {"agree": 5, "disagree": 0}, "on_each_pair's_order": {"agree": 10, "disagree": 0}, "mean_difference": 51.2, "mean_absolute_difference_as_percent_of_the_mean_size": 24.0, "mean_absolute_difference_in_changes_between_members_as_percent_of_their_mean_size": 19.4}, "ωB97M(2) against ωB97M-V": {"on_each_member's_sign": {"agree": 5, "disagree": 0}, "on_each_pair's_order": {"agree": 10, "disagree": 0}, "mean_difference": 24.1, "mean_absolute_difference_as_percent_of_the_mean_size": 11.3, "mean_absolute_difference_in_changes_between_members_as_percent_of_their_mean_size": 21.8}, "CCSD(T) against ωB97M-V": {"on_each_member's_sign": {"agree": 4, "disagree": 0}, "on_each_pair's_order": {"agree": 6, "disagree": 0}, "mean_difference": 19.6, "mean_absolute_difference_as_percent_of_the_mean_size": 9.4, "mean_absolute_difference_in_changes_between_members_as_percent_of_their_mean_size": 47.6}}}, {"quantity": "the length of the bond that breaks, in Å", "methods_and_checks": ["Relaxed in PBE0-D3(BJ), in the DFT code. On 33 measured gas-phase bond lengths, PBE0-D3(BJ) is off by a mean of 0.009 Å (0.5%), and passes the marks that were set beforehand."], "members": [{"member": "WF2Cl4 (Z = F)", "PBE0-D3(BJ)": 2.277}, {"member": "WCl4(NH2)2 (Z = NH2, amido)", "PBE0-D3(BJ)": 2.307}, {"member": "WCl4(NMe2)2 (Z = NMe2, dimethylamido)", "PBE0-D3(BJ)": 2.335}, {"member": "WCl4(OH)2 (Z = OH, hydroxo)", "PBE0-D3(BJ)": 2.386}, {"member": "WCl4(OiPr)2 (Z = OiPr, isopropoxo)", "PBE0-D3(BJ)": 2.36}]}]}